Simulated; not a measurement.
{"formula": "LaRu2GeP", "space_group": "I4mm", "property": "surface energy and work function", "of": {"face": "(0 0 1)", "terminations": ["La, with P at 1.44 Å beneath it as cut", "Ge, with 2 Ru at 1.28 Å beneath it as cut"]}, "method": {"name": "r²SCAN on a slab", "program": "dft", "known_error": "In our r²SCAN tests, work functions were 0.2 eV too low on average and up to 0.7 (37 faces of 16 crystals), and five elements' mean surface energies within 21% of measurement; compounds' are untested."}, "notes": ["The surface stress is rough: in our test on one face of a metal, it went from 0.8 to 1.9 N/m with the mesh and the thickness.", "The slab's two sides differ, so its energy and stress are their means, and any pair of numbers is in the order of the terminations.", "The slab is bare and stoichiometric. A learned potential (PET-OMat) chose its cut and starting positions, from which r²SCAN relaxed it, with its middle held. A reconstruction may have been missed, and no other thickness was tried."], "structure": {"cell": {"a": 4.176, "c": 10.287}, "sites": [["La", "2a", 0, 0, 0], ["Ru", "4b", 0, 0.5, 0.2394], ["Ge", "2a", 0, 0, 0.3641], ["P", "2a", 0, 0, 0.6397]], "relaxed_in": "r²SCAN", "starting_structure": "a calculated one from the Open Quantum Materials Database", "slab": {"atoms": 15, "thickness_A": 15.4, "surface_cell": {"a": 4.18, "b": 4.18, "gamma": 90.0}}}, "values": {"mean_surface_energy_J_per_m2": 1.15, "work_function_eV": [2.55, 4.85], "mean_tensile_surface_stress_averaged_over_directions_N_per_m": 1.0, "outer_atoms_move_out_from_slab_middle_A": [{"La": -0.26}, {"Ge": -0.11}]}, "ground_state": {"method": "r²SCAN", "program": "dft", "energy_above_hull_meV_per_atom": 0, "magnetic_order": "none"}, "notes_on_the_results": {"notes": ["The cut breaks 22.9 La–Ge (3.27 Å) and 22.9 La–Ru (3.40 Å) bonds per nm², besides 5.7 Ge–P (2.84 Å) contacts, for the two new faces together.", "Another cut of this face gives 1.2 J/m², as the mean of its two sides."]}, "run_times": {"this_property": ["The learned potential PET-OMat, first guess at the structure, which DFT may not use (5 atoms): 9 s on 4 vCPUs (AMD EPYC).", "The learned potential PET-OMat, screening and relaxations of candidate slabs, 3 runs (at most 112 atoms): from 34 s (1 face) to 2.9 min (12 faces) on 16 vCPUs, summing to 4.0 min.", "r²SCAN relaxation in a fixed cell, 5 runs (cell with vacuum): from 21 s (15 atoms, 81 k-points, 4 steps) to 2.1 min (30 atoms, 45 k-points, 5 steps) on 16 vCPUs (Intel Xeon), summing to 6.2 min.", "r²SCAN single point, 4 runs: from 31 s (5 atoms, 13×13×13 k-mesh) to 2.6 min (5 atoms, 2,275 k-points) on 4 vCPUs (Intel Xeon), summing to 5.7 min.", "r²SCAN single point, 5 runs: from 30 s (20 atoms, 169 k-points, cell with vacuum) to 1.8 min (30 atoms, 91 k-points, cell with vacuum) on 16 vCPUs, summing to 4.8 min.", "Together these used 4.4 vCPU-hours.", "These runs were for 5 cuts of its faces together."]}}